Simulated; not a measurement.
{"molecule": "GeOBr2", "what": "The cross section and rate for the ionisation of dibromooxogermanium by electrons, with its polarisability, in the gas", "formula": "Br2GeO", "about": "Each species is calculated as one molecule in vacuum, in its lowest form found. Molecules are chosen to fill series, and some have never been made.", "series": ["The ions of MOBr2, in the gas", "The ions of Ge(O)X2, in the gas", "The ions of GeOBrₙ, in the gas"], "method": {"structure": "The lowest form found of the neutral, a singlet, from starts that the learned potential OrbMol-v2 proposed. It was relaxed in ωB97X-D3(BJ), in PySCF.", "cross_section": "The binary-encounter-Bethe (BEB) model of Kim and Rudd (Phys. Rev. A 50, 3954), a formula with no fitted constant, on the binding and kinetic energies of Hartree–Fock orbitals from PySCF 2.15.1. Those are in def2-TZVP. The level with the largest share (50%) of the orbital that ωB97X-D3(BJ)'s ion lacks is moved to ωB97M-V's vertical ionisation energy, as is any that lies above that, and the others keep Hartree–Fock's energies, which are often too deep. The rates depend strongly on those levels, so they're rougher than the peak. It's the total over all the ions that a collision gives, but leaves out excitation followed by autoionisation. Orbitals of like energies are listed together. Atoms beyond Ne have that basis uncontracted, and SBKJC core potentials, after Huo and Kim (Chem. Phys. Lett. 319, 576). Ionisation from those cores is left out.", "on_G₀W₀'s_levels": "The same sum, on ωB97X-D3(BJ)'s orbitals in that basis, with their binding energies from PySCF's G₀W₀ (density-fitted, by analytic continuation), and with no level moved. Each estimates a band of the photoelectron spectrum, without spin–orbit coupling, though beyond about 20 eV a real band often breaks up into satellites. Levels that DFT puts deeper than 40 eV only keep DFT's energies, and are marked so. A level's make-up is Löwdin's, in the free atoms' orbitals.", "dipole_and_polarisability": "ωB97M-V without its VV10 term, in PySCF, with all electrons in x2c-TZVPPall and diffuse functions. The polarisability is the electronic part alone, from the dipole in small static fields."}, "checks_against_measurements": ["On 13 measured peak cross sections of main-group molecules (etchants, CO2 and halides of Si, Ga, Ge and Sn), BEB on Hartree–Fock's levels is off by a mean of 1.54 Å² (20.6%), and it misses the limits that were set beforehand (20% in values, 50% in their differences, and 85% of those with the right sign). Its mean signed error is -9.8%, and its largest is 3.71 Å². Its differences between related molecules are 38% off, and 10 of the 11 that are clearly not zero have the right sign. On those 13, BEB on G₀W₀'s levels is off by 22.7%, and misses the limits too. On 7 more (alcohols, oxides of nitrogen and C2H2), which are too few to judge, the two are off by 12.5% and 20.6%, or 16.1% and 19.5% with a rough value for SiMe4.", "The rates, and the cross sections away from the peak, aren't checked.", "On 240 measured photoelectron bands up to 20 eV, of 50 small closed-shell molecules with no metal (matched in order), G₀W₀ is off by a mean of 0.24 eV (1.6%) and at most 1.0 eV, which passes the limit of 3% that was set beforehand. On 58 measured first bands of closed shells, many with heavy atoms, G₀W₀ is off by a mean of 0.15 eV (1.3%) and at most 0.5 eV, which passes the limit of 3% that was set beforehand. Radicals' aren't checked.", "On 16 measured polarisabilities (of hydrides, halides, three metallocenes and OsO4), ωB97M-V is off by a mean of 0.31 Å³ (3.6%), which passes the limit of 6% that was set beforehand, as do its trends. It had no case like this one, so this counts as unchecked."], "vertical_ionisation_energy_eV": {"ωB97M-V": 10.45, "PBE0-D3(BJ)": 10.35, "r²SCAN-D4": 10.35, "B2GP-PLYP-D3(BJ)": 10.63, "CCSD(T)": 10.66}, "Hartree–Fock_orbitals_[binding_eV,kinetic_eV,electrons]": [[12.2, 31.9, 2], [12.2, 43.5, 2], [12.4, 37.5, 2, "moved to the ionisation energy"], [12.6, 18.1, 2], [12.8, 26.8, 2], [13.7, 23.3, 2], [14.3, 36.0, 2], [14.9, 24.2, 2], [18.8, 21.9, 2], [29.1, 13.5, 2], [29.8, 13.6, 2], [33.9, 70.7, 2], [558.9, 794.7, 2]], "BEB_cross_section_Å²": {"12 eV": 0.169, "15 eV": 1.47, "20 eV": 4.28, "30 eV": 7.92, "50 eV": 10.8, "70 eV": 11.3, "100 eV": 10.9, "200 eV": 8.5, "500 eV": 4.9, "1000 eV": 2.95}, "its_peak": {"eV": 70, "Å²": 11.3}, "BEB_rate_coefficient_for_Maxwellian_electrons_m³_per_s": {"kT = 2 eV": {"value": 2e-16, "with_the_methods'_highest_and_lowest_ionisation_energies": [1.9e-16, 2.1e-16]}, "kT = 3 eV": {"value": 2e-15, "with_the_methods'_highest_and_lowest_ionisation_energies": [1.9e-15, 2e-15]}, "kT = 5 eV": {"value": 1.4e-14, "with_the_methods'_highest_and_lowest_ionisation_energies": [1.4e-14, 1.5e-14]}, "kT = 10 eV": {"value": 7.9e-14, "with_the_methods'_highest_and_lowest_ionisation_energies": [7.8e-14, 7.9e-14]}}, "on_G₀W₀'s_levels": {"G₀W₀_levels_[binding_eV,kinetic_eV,electrons,make-up]": [[10.8, 52.8, 2, "78% O 2p, 20% Br 4p"], [11.1, 46.5, 2, "69% O 2p, 25% Br 4p"], [11.7, 20.8, 2, "96% Br 4p"], [12.0, 18.3, 2, "99% Br 4p"], [12.0, 30.2, 2, "73% Br 4p, 25% O 2p"], [12.9, 20.7, 2, "64% Br 4p, 22% Ge 4p"], [13.2, 36.3, 2, "43% Br 4p, 39% O 2p"], [14.0, 20.7, 2, "65% Br 4p, 20% Ge 4p"], [17.4, 21.8, 2, "38% Br 4p, 31% Ge 4s"], [25.2, 13.8, 2, "88% Br 4s"], [25.7, 16.4, 2, "78% Br 4s"], [28.4, 68.0, 2, "72% O 2s"], [522.7, 793.9, 2, "100% O 1s", "DFT's"]], "BEB_cross_section_Å²": {"12 eV": 0.204, "15 eV": 2.01, "20 eV": 5.14, "30 eV": 9.1, "50 eV": 12.1, "70 eV": 12.5, "100 eV": 12.0, "200 eV": 9.24, "500 eV": 5.3, "1000 eV": 3.18}, "its_peak": {"eV": 68, "Å²": 12.6}, "BEB_rate_coefficient_for_Maxwellian_electrons_m³_per_s": {"kT = 2 eV": 2.6e-16, "kT = 3 eV": 2.5e-15, "kT = 5 eV": 1.7e-14, "kT = 10 eV": 9.1e-14}, "agreement": "Its first level, at 10.82 eV, is 3% above ωB97M-V's vertical ionisation energy without its spin–orbit shift. Its peak is 11% above that on Hartree–Fock's levels, and its rate at kT = 3 eV is 25% above theirs."}, "in_ωB97M-V": {"dipole_moment_D": 3.23, "mean_polarisability_Å³": 11.3}, "atoms_in_ωB97X-D3(BJ)_Å": "Ge 0.000 0.000 0.000; O -0.344 -0.202 -1.572; Br 1.622 1.313 0.843; Br -1.064 -0.977 1.726", "run_times": ["ωB97X-D3(BJ) relaxations of a neutral species, with its vibrations, and its single points in four functionals and with spin–orbit coupling, and its ions at that structure, its Hartree–Fock orbitals and its dipole in small fields, in PySCF (4 atoms): 627 s on 4 vCPUs (AMD EPYC).", "ωB97X-D3(BJ) single points of a neutral and its cation, with the neutral's Hartree–Fock orbitals and G0W0 levels, in PySCF (4 atoms): 96 s on 4 vCPUs (Intel Xeon)."]}